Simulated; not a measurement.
{"formula": "YPdIn", "space_group": "Pnma", "property": "relaxed structure and formation energy", "method": {"name": "r²SCAN", "program": "dft", "known_error": "On alloys and other crystals with few anions or none in our tests, it missed measured formation enthalpies by 0.05 eV per atom and volumes by 1.5% on average. Its competing phases and elements may have used any of our builds. Put on one zero, their energies agreed within 0.13 meV per atom in nine of ten, but about one magnetic run in fifty ended in another state."}, "notes": ["A learned potential took the relaxation's first steps, and DFT finished it. No distortion of lower symmetry was looked for, except any that an order of spins or orbitals brings, so the crystal may be unstable against one.", "The hull is built from a list of measured and predicted phases of these elements, in the same method. Most of those were relaxed by a learned potential and then loosely by DFT, which in a few left the potential's cell as it was.", "In our tests the cohesive energies of 22 transition metals missed by 0.4 eV per atom on average, and a compound carries its elements' errors in proportion.", "The states at the Fermi level are averaged over about 0.1 eV.", "The formation energy is relative to hcp Y (ferromagnetic in r²SCAN, unlike the real metal; the moments lower that metal by about 40 meV per Y atom), fcc Pd (ferromagnetic in r²SCAN, unlike the real metal; the moments lower that metal by about 10 meV per Pd atom) and tetragonal In."], "structure": {"cell": {"a": 7.025, "b": 4.545, "c": 8.228}, "sites": [["Y", "4c", 0.0324, 0.25, 0.1828], ["Pd", "4c", 0.2541, 0.25, 0.8838], ["In", "4c", 0.1515, 0.25, 0.563]], "relaxed_in": "r²SCAN", "before_relaxation": {"source": "a calculated one from the Alexandria database", "space_group": "Pnma", "cell": {"a": 6.988, "b": 4.59, "c": 8.325}, "sites": [["Y", "4c", 0.0327, 0.25, 0.1841], ["Pd", "4c", 0.2513, 0.25, 0.8831], ["In", "4c", 0.1543, 0.25, 0.5621]]}}, "values": {"formation_energy_eV_per_atom": -0.874, "energy_above_hull_meV_per_atom": 29, "cohesive_energy_eV_per_atom": 4.41, "band_gap_eV": 0.0, "states_at_fermi_level_per_eV_per_atom": 0.49, "unenhanced_sommerfeld_coefficient_mJ_per_K2_per_mol_of_atoms": 1.17, "density_g_per_cm3": 7.84, "volume_Å3_per_atom": 21.89, "magnetic_order": "none", "dimensions_of_bonding": 3, "is_polar": false, "nearest_neighbours_Å": {"Pd–In": 2.74, "Y–Pd": 2.91}, "neighbours": {"Y": "5 Pd (1 at 2.91, 2 at 3.08 and 2 at 3.19 Å), 6 In (1 at 3.24, 2 at 3.33 and 3 at 3.35 Å) and 2 Y at 3.68 Å", "Pd": "4 In (1 at 2.74, 2 at 2.79 and 1 at 2.83 Å) and 5 Y (1 at 2.91, 2 at 3.08 and 2 at 3.19 Å)", "In": "4 Pd (1 at 2.74, 2 at 2.79 and 1 at 2.83 Å), 6 Y (1 at 3.24, 2 at 3.33 and 3 at 3.35 Å) and 2 In at 3.28 Å [distorted cuboctahedron]"}, "lowest_mixture_of_other_formulas": [{"formula": "Y3Pd2In4", "space_group": "P-6", "share_of_atoms": 0.5, "formation_energy_eV_per_atom": -0.817, "structure_is_by_analogy": true}, {"formula": "Y2Pd2In", "space_group": "P4/mbm", "share_of_atoms": 0.278, "formation_energy_eV_per_atom": -0.922, "structure_is_from": "the Materials Project"}, {"formula": "YPd2In", "space_group": "P6_3/mmc", "share_of_atoms": 0.222, "formation_energy_eV_per_atom": -0.876, "structure_is_by_analogy": true}], "energy_above_that_mixture_meV_per_atom": -15}, "notes_on_the_results": {"notes": ["The crystal lies 29 meV per atom above another structure of this formula, one from the Materials Project in space group P-62m. That structure has a formation energy of −0.903 eV per atom and 21.8 Å³ per atom, and is listed with 9 atoms in its primitive cell. On its own mesh of k-points, that structure's gap is zero in r²SCAN. The Materials Project or the COD lists a sample in that space group.", "The relaxed crystal is itself among the listed phases, one built by analogy with a form of YPdAl.", "No lower state came from starting with parallel or opposed spins."]}, "run_times": {"relaxation_and_ground_state": ["The learned potential PET-MAD, first guess at the structure, which DFT may not use (12 atoms): 15 s on 4 vCPUs (Intel Xeon).", "r²SCAN single point, 8 runs (12 atoms): from 17 s (144 k-points, light settings) to 65 s (144 k-points, spin-polarised, light settings) on 4 vCPUs (Intel Xeon), summing to 5.5 min.", "r²SCAN single point, 3 runs (spin-polarised, light settings): from 14 s to 63 s (both of those: 24 atoms, 72 k-points) on 16 vCPUs, summing to 1.8 min.", "r²SCAN relaxation, 2 runs (12 atoms): 7 s (144 k-points, 5 steps) and 10 s (320 k-points, 4 steps) on 16 vCPUs (AMD EPYC).", "r²SCAN single point with band energies (12 atoms, 168 k-points, bands at 174 k-points): 8 s on 16 vCPUs (AMD EPYC).", "Together these used 58 vCPU-minutes."]}}